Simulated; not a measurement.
{"formula": "AgCuCdSiTe4", "space_group": "I-4", "property": "spin–orbit splittings at the band edges", "method": {"name": "r²SCAN with spin–orbit coupling", "program": "dft", "known_error": "In our tests on 11 semiconductors with no atom heavier than tellurium, r²SCAN's split-off energies were typically 5% under the measured ones (in Carrier and Wei, arXiv:cond-mat/0403409), while its gaps are usually too narrow, and its spin splittings have had only one test against measurement (Sakano et al., arXiv:1205.3005)."}, "notes": ["The bands, and so the gap, were made self-consistent with spin–orbit coupling, with no atom moved.", "The remaining notes are on the crystal's structure and ground state.", "r²SCAN+rVV10 puts Cu's and Ag's filled d levels too high, so such a compound's gap is typically 0.6 to 1.1 eV too narrow, and can close.", "With spin–orbit coupling a gap in r²SCAN+rVV10 is usually too narrow, so it needn't be nearer the real one than the gap without."], "caution": "Some of these results are doubtful; see the notes after them.", "values": {"r²SCAN_gap_without_the_coupling_eV": 0.67, "r²SCAN_gap_with_the_coupling_eV": 0.5, "valence_top_at": "Γ", "conduction_bottom_at": "Γ", "valence_split_off_energy_eV": 0.54, "valence_spin_splitting_meV": 1, "valence_spin_splitting_coefficient_α_eV_Å": 0.19, "conduction_spin_splitting_meV": 0, "conduction_spin_splitting_coefficient_α_eV_Å": 0.12}, "structure": {"cell": {"a": 6.231, "c": 12.028}, "sites": [["Ag", "2a", 0, 0, 0], ["Cu", "2b", 0, 0, 0.5], ["Cd", "2c", 0, 0.5, 0.25], ["Si", "2d", 0, 0.5, 0.75], ["Te", "8g", 0.2151, 0.2581, 0.6214]], "relaxed_in": "r²SCAN+rVV10", "starting_structure": "a calculated one from the Open Quantum Materials Database"}, "ground_state": {"method": "r²SCAN+rVV10", "program": "dft", "energy_above_hull_meV_per_atom": 9, "magnetic_order": "none"}, "notes_on_the_results": {"notes": ["r²SCAN's gap with the coupling, 0.50 eV, is well under HSE06's with spin–orbit coupling, 0.94, which can make the spin splittings many times too large.", "Without the coupling, the valence edge at Γ has three levels within 68 meV. With it, the second pair of levels there lies 27 meV lower than the first, and the third 559 meV lower. That fits one threefold level which the crystal field has split, with a split-off energy of 542 meV, though the levels' orbitals weren't examined.", "Without the coupling, the conduction edge isn't a threefold level that lies clear of the other bands, so it gets no split-off energy.", "Spins at the valence edge: the band's two branches lie within 1 meV of each other. Near Γ they part by 2αk, with a linear coefficient α of 0.19 eV Å across [0 0 1] and next to nothing along it. The two branches carry next to no spin.", "Spins at the conduction edge: the band's two branches lie within 1 meV of each other. Near Γ they part by 2αk, with a linear coefficient α of 0.12 eV Å across [0 0 1] and next to nothing along it. The spins turn the opposite way to k as k goes round the point, in Dresselhaus's pattern. Their component along any one axis makes up at most 50% of their squared length, with each direction of k weighted by its splitting squared."]}, "run_times": {"this_property": ["r²SCAN single point, 2 runs (8 atoms): 9 s (36 k-points) and 20 s (200 k-points) on 4 vCPUs (AMD EPYC).", "r²SCAN single point with band energies, 2 runs (8 atoms, 5×5×5 k-mesh): 17 s (bands at 3 k-points) and 42 s (bands at 87 k-points) on 4 vCPUs (AMD EPYC).", "r²SCAN+SOC single point with band energies (8 atoms, 75 k-points, with a search for the band edges): 90 s on 16 vCPUs (AMD EPYC).", "Together these used 30 vCPU-minutes."]}}